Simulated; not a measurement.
{"formula": "Ba2GaSe4", "space_group": "P2_1/c", "property": "relaxed structure and ground state", "method": {"name": "r²SCAN+D3", "program": "dft", "in_general": "The crystal is relaxed with density functional theory in a plane-wave PAW code, using r²SCAN+D3, with spin. That is r²SCAN, a meta-GGA functional, with the D3(BJ) correction for dispersion forces. DFT starts from a learned potential's guess (PET-MAD or PET-OMat) where that lies near the starting structure, and from the starting structure too where the guess goes far. A few collinear magnetic orders are tried wherever a moment survives, and the relaxation keeps the starting symmetry unless such an order lowers it. All this is at 0 K, for perfectly ordered crystals, without zero-point energy, spin–orbit coupling or a Hubbard U. D3 adds an attraction between pairs of atoms, whose strength goes by their elements and their numbers of neighbours. It is used with Becke–Johnson damping and without its three-body term. D4 has one, but its pair terms differ too, since they depend on charges and have other fitted numbers. In the binding between layers, chains or molecules, that difference outweighed the triples in about half of 38 crystals that we compared. For some elements the pairs' strength can change abruptly with the number of neighbours, which put steps of up to 75 meV per atom in the energies of their measured crystals as we scaled the cells. Such steps turned up with Cr, Mn, Fe, Co, Ni, Ge, Mo, Tc, Ru, Pd, In, Sn, W, Re, Tl and Pb, though seldom with some of them."}, "values": {"volume_Å3_per_atom": 30.42, "density_g_per_cm3": 5.15, "formation_energy_eV_per_atom": -1.699, "band_gap_eV": 1.33, "least_direct_gap_eV": 1.33, "magnetic_order": "none"}, "structure": {"cell": {"a": 13.226, "b": 6.439, "c": 20.654, "beta": 104.39}, "sites": [["Ba", "4e", 0.0268, 0.2315, 0.1873], ["Ba", "4e", 0.1187, 0.2373, 0.462], ["Ba", "4e", 0.3536, 0.7439, 0.451], ["Ba", "4e", 0.393, 0.2353, 0.2837], ["Ga", "4e", 0.1965, 0.6828, 0.5998], ["Ga", "4e", 0.3857, 0.1767, 0.5983], ["Se", "4e", 0.0812, 0.7261, 0.165], ["Se", "4e", 0.1094, 0.7355, 0.4823], ["Se", "4e", 0.1869, 0.0493, 0.3255], ["Se", "4e", 0.188, 0.0796, 0.8248], ["Se", "4e", 0.2289, 0.1888, 0.126], ["Se", "4e", 0.3728, 0.6951, 0.1159], ["Se", "4e", 0.3844, 0.2463, 0.4856], ["Se", "4e", 0.4572, 0.7356, 0.3214]], "relaxed_in": "r²SCAN+D3", "starting_structure": "a calculated one from the Materials Project", "before_relaxation": {"space_group": "P2_1/c", "cell": {"a": 13.436, "b": 6.541, "c": 21.035, "beta": 104.29}, "sites": [["Ba", "4e", 0.0275, 0.2315, 0.1876], ["Ba", "4e", 0.1184, 0.2372, 0.462], ["Ba", "4e", 0.3542, 0.7432, 0.4515], ["Ba", "4e", 0.3932, 0.235, 0.2838], ["Ga", "4e", 0.1965, 0.6831, 0.5998], ["Ga", "4e", 0.3849, 0.1769, 0.5982], ["Se", "4e", 0.0793, 0.7272, 0.1644], ["Se", "4e", 0.1108, 0.735, 0.4827], ["Se", "4e", 0.1867, 0.0503, 0.3258], ["Se", "4e", 0.1879, 0.0802, 0.8251], ["Se", "4e", 0.2286, 0.1868, 0.1258], ["Se", "4e", 0.3726, 0.693, 0.1157], ["Se", "4e", 0.3837, 0.2453, 0.4857], ["Se", "4e", 0.4579, 0.7362, 0.3218]]}}, "notes_on_the_results": {"notes": ["Relaxed Ba₂GaSe₄: space group P2_1/c, 56 atoms in the primitive cell, 30.42 Å³ per atom, 5.15 g/cm³", "Neighbours: Ba1 has 9 Se at 3.24 to 3.68 Å. Ba2 has 8 Se at 3.23 to 3.49 Å. Ba3 has 8 Se at 3.29 to 3.62 Å [BaSe₈ triangular dodecahedron]. Ba4 has 8 Se (7 at 3.26 to 3.45 and 1 at 4.20 Å) and 1 Ga at 3.85 Å [1 more Se at 4.52 Å]. Ga1 and Ga2 have 4 Se at 2.35 to 2.47 Å [GaSe₄ tetrahedron, angles 100 to 126°]. Se1 and Se8 have 1 Ga at 2.35 to 2.38 Å and 4 Ba at 3.23 to 3.68 Å. Se2 has 1 Ga at 2.44 Å and 5 Ba at 3.24 to 3.52 Å. Se3 and Se4 have 1 Se at 2.39 Å and 5 Ba at 3.26 to 3.62 Å. Se5 has 2 Ga at 2.44 and 2.47 Å (114° apart) and 3 Ba (1 at 3.24, 1 at 3.37 and 1 at 3.45 Å). Se6 has 2 Ga at 2.40 and 2.43 Å (114° apart) and 2 Ba at 3.28 and 3.38 Å. Se7 has 1 Ga at 2.37 Å and 5 Ba (4 at 3.29 to 3.43 and 1 at 4.20 Å).", "Formation energy: −1.699 eV per atom, from bcc Ba (space group Im-3m), α-Ga (space group Cmce) and trigonal Se (space group P3_121).", "Magnetism: no moments survive from a start with parallel spins.", "Band gap (r²SCAN+D3): 1.33 eV, direct, at the zone-boundary point k = (0, 0.5, 0). Here k is in the reciprocal axes of the conventional cell."]}, "run_times": {"this_calculation": ["The learned potential PET-MAD, first guess at the structure, which DFT may not use (56 atoms): 14 s on 4 vCPUs (AMD EPYC).", "r²SCAN+D3 single point, 2 runs (56 atoms): 62 s (24 k-points) and 64 s (8 k-points, spin-polarised) on 16 vCPUs (Intel Xeon).", "r²SCAN+D3 relaxation (56 atoms, 8 k-points, 6 steps): 36 s on 16 vCPUs (AMD EPYC).", "r²SCAN+D3 single point with band energies, 2 runs (56 atoms, 8 k-points): 77 s (bands at 34 k-points) and 3.5 min (bands at 33 k-points) on 16 vCPUs (Intel Xeon).", "s-dftd3, D3 dispersion energies at several volumes (56 atoms): 1 s on 4 vCPUs (AMD EPYC).", "Together these used 2.0 vCPU-hours."]}}